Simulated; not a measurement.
{"formula": "Bi2MgSe4", "space_group": "R-3m", "property": "lattice thermal conductivity", "of": {"temperature_K": 600}, "method": {"name": "the phonons' Boltzmann equation with three-phonon, four-phonon and isotope scattering, and wave-like tunnelling between branches, on forces from r²SCAN+rVV10", "program": "The DFT code, phono3py 4.13 and FourPhonon 1.3, with our own scripts for the force constants", "known_error": "In our tests near 300 K, some in PBEsol, crystals that were too anharmonic for this method or had imaginary modes came out at 0.3 to 4 times the measured value."}, "notes": ["The crystal is taken as perfectly ordered, and any mixing of its elements on one kind of site, as in a solid solution, would usually lower the conductivity, and greatly if their masses differ widely.", "An element's sites are numbered in the order in which the structure lists them.", "Wavevectors q are in the reciprocal axes of the conventional cell.", "The vibrations are calculated without spin–orbit coupling, which can shift them with such heavy atoms.", "The remaining notes are on the crystal's structure and ground state.", "The ground state's two gaps alone don't show whether spin–orbit coupling has inverted the bands.", "Without spin–orbit coupling, the gap in r²SCAN+rVV10 of a compound of Pb, Bi or Po can be far wider than the real one, as it is in PbTe and Bi₂Te₃.", "With spin–orbit coupling a gap in r²SCAN+rVV10 is usually too narrow, unless the bands are inverted, so it needn't be nearer the real one than the gap without."], "caution": "Some of these results are doubtful; see the notes after them.", "structure": {"cell": {"a": 4.072, "c": 39.001}, "sites": [["Mg", "3a", 0, 0, 0], ["Bi", "6c", 0, 0, 0.4226], ["Se", "6c", 0, 0, 0.1296], ["Se", "6c", 0, 0, 0.2958]], "relaxed_in": "r²SCAN+rVV10", "starting_structure": "a guess, made by putting other elements into a known structure and scaling its cell"}, "values": {"conductivity_W_per_m_K": null}, "ground_state": {"method": "r²SCAN+rVV10", "program": "dft", "energy_above_hull_meV_per_atom": 12, "magnetic_order": "none"}, "notes_on_the_results": {"notes": ["The conductivity isn't settled, since at 600 K the calculated widths of its phonons are on average 8.3% of their frequencies, and we trust this perturbation theory only up to 8%. The fitted force constants give no imaginary phonon.", "Much of the heat would pass by tunnelling between modes, which this method overestimates in a crystal of weakly bound layers, chains or molecules. The solution itself came to 1.05 W/(m K), as a mean over directions. That and the figures below may be far off, and count as no values. In our tests, crystals that were too anharmonic mostly came out at 0.4 to 0.9 times their measured conductivities, but CuI at 4 times. The force constants were fitted to the forces in 114 randomly displaced supercells, with Born charges found by perturbation theory with r²SCAN.", "By direction, the solution came to 1.33 W/(m K) in the plane of a and b, and 0.49 along c. The lowest isn't settled, since much of it is tunnelling between modes, which this method overestimates across weakly bound layers or chains.", "The heat capacity is 1.54 MJ/(m³ K). In displacements as large as classical thermal motion's, the cubic forces are 29% of the harmonic ones. The strongest bonds set that figure, which says little of a loosely held atom. Over all the modes, most of which carry little heat, the phonons' widths are on average 8.3% of their frequencies. Four-phonon collisions make 13% of the scattering of those that carry the heat.", "Half of the heat is carried by phonons below 32 cm⁻¹, and nine tenths below 94, in a spectrum that reaches 275. Half is carried by free paths of over 9.1 nm, in modes that hold 1.3% of the heat capacity. Half is carried by phonons that are faster than 1.6 km/s, and half by those that live longer than 5.7 ps. These medians follow whichever modes still carry the heat, so more scattering can raise them.", "By frequency, in steps of 20 cm⁻¹ from zero, the shares of the heat are 28, 30, 17, 14, 2, 3 and 2%, with 5% above 140. By branch, counted from the lowest at each wavevector, the first 6 carry 24, 17, 24, 7, 9 and 8%, and the other 15 together 12%.", "These are the 8 modes with the largest shares of the heat on this mesh of 1,521 wavevectors, each with its number of equivalent wavevectors, its frequency, speed and lifetime, and their joint share: branch 3 at q = (0, 0, 1/3), ×2, 7 cm⁻¹, 2.5 km/s, 270 ps, 3.9%; branch 3 at q = (0, 1/13, 1/3), ×6, 26 cm⁻¹, 3.3 km/s, 14 ps, 3.1%; branch 3 at q = (1/13, 0, 0), ×6, 26 cm⁻¹, 3.4 km/s, 9.5 ps, 2.6%; branch 1 at q = (1/13, 0, 1/3), ×6, 13 cm⁻¹, 1.6 km/s, 46 ps, 2.6%; branch 1 at q = (1/13, 0, 0), ×6, 13 cm⁻¹, 1.9 km/s, 26 ps, 2.3%; branch 2 at q = (1/13, 0, 1/3), ×6, 15 cm⁻¹, 1.9 km/s, 32 ps, 2.3%; branch 2 at q = (1/13, 0, 2/3), ×6, 15 cm⁻¹, 1.7 km/s, 44 ps, 1.9%; branch 2 at q = (1/13, 0, 0), ×6, 15 cm⁻¹, 2.0 km/s, 20 ps, 1.9%. The modes nearest Γ also stand for the longer waves that the mesh misses, so their shares, and those of the lowest frequencies, depend on the mesh.", "It would be 14% higher without four-phonon scattering, the same with one isotope of each element, and 2% lower by relaxation times, which treat every collision as resisting the flow. Tunnelling between modes gives 20% of it, or 0.21 W/(m K), which is left out of the shares of the heat above. Our own correction for the longest sound waves, which phono3py's mesh samples poorly, gives 5% of the conductivity. In grains of 100 nm, whose walls scatter every phonon, it is 0.88 W/(m K), or 84% as much. That includes 0.21 W/(m K) of tunnelling, which was calculated again with the walls' scattering added to the modes' widths. Of the heat in those grains, tunnelling aside, half is carried below 42 cm⁻¹ and nine tenths below 108, and the lowest three branches carry 58%. Tunnelling isn't calculated again for the mean values without four-phonon scattering and with one isotope of each element, but is held at 0.21 W/(m K).", "By the fitted force constants, the lowest optical mode at Γ is 31 cm⁻¹, moving the atoms mostly perpendicular to c, with 79% of its kinetic energy on Bi and 21% on Se (18% on Se1); and the lowest mode of the waves that double the cell, at q = (0, 0, 3/2), is 15 cm⁻¹, moving the atoms mostly perpendicular to c, with 60% of its kinetic energy on Bi and 36% on Se (18% on Se1 and 18% on Se2). Under 40 cm⁻¹ the fit can be off by tens of cm⁻¹, and can hide a weak instability. A mode can be low because its atoms are heavy, so these shares needn't show which atom is held most loosely.", "At 600 K its phonons are strongly damped. Heat then also shifts their frequencies, which is left out, and can change the value by a third or more.", "A separate calculation of its harmonic spectrum, by frozen waves, found no imaginary mode at its own wavevectors."]}, "run_times": {"this_property": ["Drawing of randomly displaced supercells: 1 s on 4 vCPUs (AMD EPYC).", "r²SCAN+rVV10 single point, 104 runs: from 6 s (35 atoms, 8 k-points) to 28 s (35 atoms, 24 k-points) on 16 vCPUs, summing to 21 min.", "r²SCAN+rVV10 single point, 14 runs: from 21 s to 27 s (both of those: 21 atoms, 16 k-points) on 4 vCPUs (AMD EPYC), summing to 5.7 min.", "r²SCAN DFPT permittivity and Born charges with their ground state (7 atoms, 128 k-points, 432-point k-mesh for the density and further k-points of its own for the field's response): 47 s on 16 vCPUs (AMD EPYC).", "phono3py and FourPhonon, phonon Boltzmann transport with three-phonon scattering and randomly sampled four-phonon processes, after a fit of force constants to given forces (7 atoms, 1,521 three-phonon q-points): 3.6 min on 16 vCPUs (AMD EPYC).", "Together these used 7.0 vCPU-hours."]}}